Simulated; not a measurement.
{"formula": "Sc4AuGeC2", "space_group": "P-6m2", "property": "orbital make-up of the electronic states", "method": {"name": "r²SCAN, with Löwdin's projections of the states", "program": "our DFT code", "known_error": "In our tests on 61 crystals, our DFT code and VASP agreed within 0.05 eV on a centre and 1 point on a share nine times in ten, but another choice of orbitals often changes a share by 10 to 60% of itself, and typically moves a centre by 0.1 eV, or by 0.3 for an early metal's d and 0.7 for a metal's p."}, "notes": ["Our DFT code projects the states on free atoms' orbitals, made orthogonal by Löwdin's method, and our own script averages over energy, so counts and shares are approximate.", "A shell's centre is the mean energy of the middle 80% of its filled states, over all its element's atoms, and its marks are the means around their 10% and 90% points. Its count includes its share of the bonds, so a formally empty shell has one too.", "Energies are from the Fermi level, and states are counted down to −12 eV, or −17 for Sc 3d, Ge 4s, Ge 4p and C 2p. A shell may have gaps between its marks, so its centre is a mean and needn't be a level. Weight in a distant band can pull a mark far out, and the centre too.", "Densities of states are of both spins, and are converged to about 5%, except beside narrow peaks and in dips. Those at the Fermi level are averaged over about 0.1 eV, so beside a steep edge they take in its tail.", "The rest of the states lies in shells that aren't named, such as most elements' outer s, or in no orbital, as between the atoms. Most metals' empty p shells aren't projected on, so their neighbours' counts and shares take in part of that weight.", "The d shell of Sc is wide enough to take in part of the neighbours' states, so its weight in the filled states and at the Fermi level can be too high.", "These states are calculated without spin–orbit coupling, which would split Au 5d."], "caution": "The crystal's structure or ground state is in some doubt; see the notes after the results.", "structure": {"cell": {"a": 3.362, "c": 13.641}, "sites": [["Sc", "2g", 0, 0, 0.3386], ["Sc", "2h", "1/3", "2/3", 0.1599], ["Au", "1a", 0, 0, 0], ["Ge", "1d", "1/3", "2/3", 0.5], ["C", "2i", "2/3", "1/3", 0.2466]], "relaxed_in": "r²SCAN", "starting_structure": "a calculated one from the Open Quantum Materials Database"}, "values": {"filled_shells": {"Sc 3d": {"electrons_per_atom": 1.7, "centre_eV": null, "lower_mark_eV": null, "upper_mark_eV": -0.7}, "Au 5d": {"electrons_per_atom": 9.7, "centre_eV": -4.95, "lower_mark_eV": -5.6, "upper_mark_eV": -3.8}, "Ge 4s": {"electrons_per_atom": 1.6, "centre_eV": -8.09, "lower_mark_eV": -9.6, "upper_mark_eV": -5.0}, "Ge 4p": {"electrons_per_atom": 3.0, "centre_eV": -2.08, "lower_mark_eV": -4.8, "upper_mark_eV": -0.8}, "C 2p": {"electrons_per_atom": 3.5, "centre_eV": -2.14, "lower_mark_eV": -3.4, "upper_mark_eV": -1.4}}, "states_at_the_fermi_level_per_eV_per_atom": 0.33, "mean_states_per_eV_per_atom_in_ranges_from_the_fermi_level": {"−1.5 to 0 eV": 0.43, "−0.3 to 0 eV": 0.36, "0 to 0.3 eV": 0.4, "0 to 1.5 eV": 0.5}, "shares_at_the_fermi_level_percent": {"Sc 3d": 64, "Ge 4p": 11, "C 2p": 4, "Au 5d": 1, "Ge 4s": 1, "the rest": 19}, "states_at_the_fermi_level_per_eV_per_atom_of_its_element": {"Sc 3d": 0.43, "Au 5d": 0.023, "Ge 4s": 0.017, "Ge 4p": 0.3, "C 2p": 0.052}}, "ground_state": {"method": "r²SCAN", "program": "our DFT code", "energy_above_hull_meV_per_atom": 55, "magnetic_order": "ferromagnetic", "kind_of_order_is_decided_in_this_method": false}, "notes_on_the_results": {"notes": ["Part of Sc 3d lies far down, among the s bands, which pull its lower mark down to −7.6 eV, and can pull its centre too, which comes out at −2.43 eV, so neither is given as a value.", "Within 1.5 eV of the Fermi level the density of states, per eV and atom and averaged over about 0.1 eV, is highest (1.72) at −1.45 eV. It stays above half of that from −1.93 to −1.27 eV, which reaches beyond those 1.5 eV. Within 1.5 eV of the Fermi level it is lowest (0.079) at −0.75 eV.", "The remaining notes are on the crystal's structure and ground state.", "The magnetic order is undecided, since a rougher run with opposed spins, which are slight within the atomic spheres, ended near or below parallel spins and wasn't followed up. DFT often gives a metal weak moments that the real one lacks, so this one's may not be real."]}, "run_times": {"this_property": ["Our DFT code, r²SCAN single point with density of states (8 atoms, 432 k-points, 2,420-point k-mesh for the density of states, spin-polarised): 32 s on 16 vCPUs (AMD EPYC)."]}}